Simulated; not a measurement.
{"formula": "Mn4Pd5Pt", "space_group": "C2/m", "property": "magnetic moments under pressure", "method": {"name": "r²SCAN, from cells of slightly less and more volume with the shape and atoms relaxed, at 0 K", "program": "dft", "known_error": "In our tests of r²SCAN on three strongly magnetic metals, the net moment's fall with pressure was within 12% of the measured one in two of them, but three times too small in YFe₂, and in 29 crystals whose d ln m/d ln V was 1 or more, another meta-GGA found no magnetic order in half, and typically differed by a factor of two in the rest."}, "notes": ["r²SCAN can give V, Cr or Mn moments that are too large, or that the real metal lacks, and may then make it far too soft. In one test, on ten metals in which a third or more of the atoms were of those elements and had at least 1 μB, three bulk moduli were 24 to 43% below the measured ones, and the rest within 18%.", "The values leave out spin–orbit coupling.", "The remaining notes are on the crystal's structure and ground state.", "r²SCAN can give a metal moments that are too large, or that the real one lacks, and can choose the wrong order.", "r²SCAN's large moments on Mn made several metals' volumes over 5% too large in our tests."], "values": {"log_moment_slope_with_log_volume": 0.37, "hydrostatic_bulk_modulus_GPa": 154}, "structure": {"cell": {"a": 14.083, "b": 4.007, "c": 5.456, "beta": 105.62}, "sites": [["Mn", "4i", 0.1983, 0, 0.6071], ["Mn", "4i", 0.4056, 0, 0.186], ["Pd", "2a", 0, 0, 0], ["Pd", "4i", 0.2045, 0, 0.1103], ["Pd", "4i", 0.3937, 0, 0.6795], ["Pt", "2c", 0, 0, 0.5]], "relaxed_in": "r²SCAN", "starting_structure": "a calculated one from the Alexandria database"}, "ground_state": {"method": "r²SCAN", "program": "dft", "energy_above_hull_meV_per_atom": 13, "magnetic_order": "antiferromagnetic"}, "notes_on_the_results": {"notes": ["With 2% less and more volume (steps of 0.02 in ln V), and the shape and atoms relaxed, in the same magnetic order, the pressure changes by +3.23 and −2.92 GPa, which is a bulk modulus of 154 GPa. Each 1% of volume changes a by 0.33%, b by 0.40% and c by 0.31%, and the angles too.", "The integral of the spin density's size, which is 1.80 μB per atom, changes by −0.75% when squeezed and by +0.72% when stretched, so d ln m/d ln V is 0.37."]}, "run_times": {"this_property": ["r²SCAN relaxation in a fixed cell, 9 runs (20 atoms, 288 k-points, spin-polarised): from 28 s (1 step) to 1.8 min (3 steps) on 16 vCPUs, summing to 12 min."]}}